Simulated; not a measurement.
{"title": "On fluorinated α-Al₂O₃(0001), with 15.3 F per nm², one Al atom takes 3 CF₃COO in exchange for the surface's halide", "sort": "ligand exchange", "process": "A model of a step in thermal atomic layer etching. Materials and reagents are varied systematically, so this pair needn't be a known or workable etch.", "surface": "fluorinated α-Al₂O₃(0001), with 15.3 F per nm². The reacting atom is one of the top Al atoms, chosen for its bonds to F. It starts with 3 O and 3 F as neighbours, of which no F is terminal.", "notation": "Each energy is that of its equation's right side less the left, so it's negative where energy is released. What isn't in square brackets is a gas.", "series": [{"series": "On fluorides and fluorinated surfaces, a metal atom takes 3 CF₃COO in exchange for the surface's halide", "what_changes": "the surface", "here": "fluorinated α-Al₂O₃(0001), with 15.3 F per nm²"}, {"series": "On fluorinated α-Al₂O₃(0001), with 15.3 F per nm², one Al atom takes 3 of an anionic ligand in exchange for the surface's halide", "what_changes": "the ligand", "here": "CF₃COO"}, {"series": "On fluorinated α-Al₂O₃(0001), with 15.3 F per nm², one Al atom takes one CF₃COO after another", "what_changes": "their number", "here": 3}, {"series": "On fluorides and fluorinated surfaces, a metal atom takes as many CF₃COO as its valence", "what_changes": "the surface", "here": "fluorinated α-Al₂O₃(0001), with 15.3 F per nm²"}], "method": {"slab": "The slab was cut from the bulk crystal, with 4 Al–O₃–Al layers, of which the lowest is held. Each outer Al and its three O were replaced by three F. Its back has the same ending, which is held too. For this record DFT relaxed all but the 28 held atoms of the slab's 126 (Al₄₂O₄₂F₄₂), in a periodic cell of 12.58 by 12.58 Å at 120° (1.37 nm²) that is 25 Å high.", "dft": "Plane-wave PAW DFT in our DFT code, with a cutoff of 570 eV (around which the plane waves fade out), the Γ point alone, Gaussian smearing of 0.02 eV and a dipole correction. Each gas is one molecule in a box, at the same cutoff. Structures were converged on r²SCAN+rVV10's own forces, to 0.03 eV/Å unless a doubt says otherwise, by our optimiser, in which a learned potential only chooses the next point. Each energy is then a single point with a search for lower electronic states, magnetic ones included. The values in HSE06-D3(BJ), rev-vdW-DF2, RPBE and ωB97M-V are such single points on r²SCAN+rVV10's structures, and not those methods' own minima or saddles. RPBE has no dispersion term, so can put a state that dispersion binds, as it does a large adsorbed molecule, far too high.", "search": "Each changed surface was searched with the potential PET-MAD-S 1.6, learned from r²SCAN without spin, with D3(BJ) added, in 480 to 576 relaxations from random starts, short hot dynamics, ligands placed anew and hops of anions. Only forms in which every ligand is whole and bonded to the reacting atom, and no other metal atom has moved by over 1.6 Å, were counted. Those counts include a deeper search, from new starts and with more moves of anions, for the surface with 2 CF₃COO on its Al atom and 2 F fewer, the surface with 3 CF₃COO on its Al atom and 3 F fewer and the surface without its Al atom and 3 F. The vacancy was also searched without the limit on moves, which gained 0.1 eV at most. Molecules' shapes and spins were searched with the learned potential OrbMol-v2. DFT relaxed the lowest one or few of each, and its own lowest is given. A lower form may exist."}, "known_errors": ["This sort missed our check against the temperatures at which chlorosilanes and TiCl₄ begin to etch fluoride powders, which tests only an order. Over 17 cases, the energy of an atom's whole removal from one flat face in r²SCAN+rVV10 put 28 of 38 like pairs (74%) in the measured order, where the mark was 75% and chance gives 50%. Those cases rest on seven slabs, and no other ligand or sort of surface was tested.", "A search with twice the effort and another seed led DFT to a form of one of the changed surfaces over 0.1 eV lower in 11 of 46 repeated cases (by up to 1.33 eV). Those repeats were made without any deeper search. On halides, slabs with 1.5 to 2.1 times the atoms changed 12 cases' energies by 0.076 eV on average (2.1% of their mean size), and by at most 0.22. VASP, on the same structures and where it found the same total moments, changed 26 cases' energies by 0.035 eV on average (1.3% of their mean size), and by at most 0.18. A finer k-mesh changed 24 cases' energies by 0.007 eV on average (0.2% of their mean size), and by at most 0.08.", "With two or more ligands on the atom, one search alone can miss a far lower form. ", "Molecules and crystals passed our check of the changes between like cases, against measured or tabulated enthalpies, which include the vibrations that these energies lack. r²SCAN+rVV10's mean errors, with their shares of the enthalpies' mean size, were 0.17 eV (5%) for 19 sublimations of halides, 0.10 eV (9%) for 13 gaseous dimers and adducts, 0.31 eV (33%) for 9 gas reactions that each exchange two to four F for Cl (half of it from InF₃ alone) and 0.33 eV (35%) for 4 reactions that form gaseous acetylacetonates. In the first two groups its values mostly lie above the enthalpies. On r²SCAN+rVV10's structures the four shares were 4, 8, 50 and 52% in HSE06-D3(BJ); 11, 10, 39 and 46% in rev-vdW-DF2; 43, 42, 41 and 53% in RPBE; 4, 5, 35 and 24% in ωB97M-V.", "Energies are electronic ones, extrapolated to no smearing, with no zero-point, thermal or entropy terms and no spin–orbit coupling. They hold for this slab and coverage, and the slab's size wasn't varied for this case.", "These are differences between minima. No barrier was calculated, nor any decomposition of the ligands, and each gas is the one written molecule, though some would condense or form larger ones."], "doubts": ["Its metal atoms are sixfold, under a closed layer of bridging F, so it's probably far less reactive than a rough fluorinated surface."], "values": [{"quantity": "energy to take up the last ligand from its acid", "definition": "[the surface with 2 CF₃COO on its Al atom and 2 F fewer] + CF₃COOH → [the surface with 3 CF₃COO on its Al atom and 3 F fewer] + HF", "eV": {"r²SCAN+rVV10": -0.44, "HSE06-D3(BJ)": -0.27, "rev-vdW-DF2": -0.45, "RPBE": 0.04, "ωB97M-V": -0.5}, "agreement": "The 4 methods with dispersion agree on the sign, and span 0.23 eV, or 52% of r²SCAN+rVV10's value. RPBE, without dispersion, has the opposite sign to r²SCAN+rVV10."}, {"quantity": "energy for the atom to leave with its ligands", "definition": "[the surface with 3 CF₃COO on its Al atom and 3 F fewer] → [the surface without its Al atom and 3 F] + Al(CF₃COO)₃", "eV": {"r²SCAN+rVV10": 3.45, "HSE06-D3(BJ)": 3.05, "rev-vdW-DF2": 2.7, "RPBE": -0.35, "ωB97M-V": 3.53}, "agreement": "The 4 methods with dispersion agree on the sign, and span 0.83 eV, or 24% of r²SCAN+rVV10's value. RPBE, without dispersion, has the opposite sign to r²SCAN+rVV10."}, {"quantity": "energy for the atom to leave as its plain halide", "definition": "[the starting surface] → [the surface without its Al atom and 3 F] + AlF₃", "eV": {"r²SCAN+rVV10": 4.86, "HSE06-D3(BJ)": 4.6, "rev-vdW-DF2": 4.01, "RPBE": 2.45, "ωB97M-V": 4.67}, "agreement": "The 4 methods with dispersion agree on the sign, and span 0.85 eV, or 17% of r²SCAN+rVV10's value. RPBE, without dispersion, has the same sign as r²SCAN+rVV10."}, {"quantity": "energy of the whole removal from this site", "definition": "[the starting surface] + 3 CF₃COOH → [the surface without its Al atom and 3 F] + Al(CF₃COO)₃ + 3 HF", "eV": {"r²SCAN+rVV10": 4.78, "HSE06-D3(BJ)": 4.56, "rev-vdW-DF2": 4.13, "RPBE": 2.92, "ωB97M-V": 4.62}, "agreement": "The 4 methods with dispersion agree on the sign, and span 0.65 eV, or 14% of r²SCAN+rVV10's value. RPBE, without dispersion, has the same sign as r²SCAN+rVV10."}], "notes": ["In the search for the surface with 2 CF₃COO on its Al atom and 2 F fewer, the learned potential met a form 0.66 eV below its own lowest, in which a ligand broke up or bonded to another atom than a metal's, and which DFT didn't calculate. That form was passed over, so the state may be metastable.", "With 3 CF₃COO, the Al atom has moved 1.7 Å from its site, and is already partly removed."], "states": {"about": "All of these are r²SCAN+rVV10's, unless a key names another method. An atom's number is its place in the cell, and a bonded neighbour is any atom within about 1.3 times the sum of the covalent radii. A slab's gap and edges are those of the whole thin slab at its k-points, surface states and underside included, so they aren't the material's own. Where a molecule has no bound empty level, its LUMO is a state of its box. The dipole is the whole cell's, and is positive where its positive end is on top. Numbers differ from state to state. Positions are those of the reacting atom, its ligands and their bonded neighbours, or of the atoms around a vacancy, with the vacuum along +z.", "each": [{"state": "the starting surface", "formula": "Al₄₂O₄₂F₄₂", "bonded_neighbours_Å": {"Al104": "F113 1.76, F116 1.76, F120 1.76, O79 1.92, O74 1.92, O73 1.92"}, "bonds_that_tie_it_to_the_surface_Å": {"Al104": [1.76, 1.76, 1.76, 1.92, 1.92, 1.92]}, "bader_charges_e": {"Al104": 2.62}, "gap_eV": {"r²SCAN+rVV10": 7.71, "HSE06-D3(BJ)": 8.7}, "band_edges_from_the_vacuum_eV": {"r²SCAN+rVV10": {"highest_filled": -9.32, "lowest_empty": -1.61}, "HSE06-D3(BJ)": {"highest_filled": -10.19, "lowest_empty": -1.5}}, "dipole_e_Å": -0.04, "positions_Å": "O73 1.11 0.96 10.24; O74 0.28 -1.44 10.24; O79 -1.39 0.48 10.24; Al104 0.00 0.00 11.48; F113 1.52 -0.31 12.31; F116 -1.03 -1.15 12.31; F120 -0.49 1.47 12.31"}, {"state": "the surface with 2 CF₃COO on its Al atom and 2 F fewer", "formula": "Al₄₂C₄O₄₆F₄₆", "other_starts_relaxed_by_dft_lie_higher_by_eV": [0.09, 0.09, 0.12, 0.19], "bonded_neighbours_Å": {"Al104": "F118 1.76, O138 1.83, O131 1.87, O74 1.93, O79 1.93, O73 1.93"}, "bonds_that_tie_it_to_the_surface_Å": {"Al104": [1.76, 1.93, 1.93, 1.93]}, "ligands'_bonds_to_metal_atoms_Å": ["CF₃COO: O131–Al96 1.96, O131–Al104 1.87", "CF₃COO: O138–Al95 1.94, O138–Al104 1.83"], "rise_from_its_starting_place_Å": 0.06, "bader_charges_e": {"Al104": 2.61, "O125": -1.16, "O131": -1.42, "O132": -1.14, "O138": -1.44, "sum over the ligands": -1.74}, "gap_eV": {"r²SCAN+rVV10": 5.15, "HSE06-D3(BJ)": 6.65}, "dipole_e_Å": -0.35}, {"state": "the surface with 3 CF₃COO on its Al atom and 3 F fewer", "formula": "Al₄₂C₆O₄₈F₄₈", "other_starts_relaxed_by_dft_lie_higher_by_eV": [0.1], "bonded_neighbours_Å": {"Al104": "F112 1.78, F119 1.78, F117 1.78, O144 1.91, O131 1.91, O124 1.91"}, "bonds_that_tie_it_to_the_surface_Å": {"Al104": [1.78, 1.78, 1.78]}, "ligands'_bonds_to_metal_atoms_Å": ["CF₃COO: O124–Al104 1.91, O130–Al95 2.17, O130–Al99 1.93", "CF₃COO: O131–Al104 1.91, O137–Al96 2.17, O137–Al105 1.93", "CF₃COO: O138–Al92 2.17, O138–Al103 1.93, O144–Al104 1.91"], "rise_from_its_starting_place_Å": 1.65, "bader_charges_e": {"Al104": 2.64, "O124": -1.29, "O130": -1.38, "O131": -1.29, "O137": -1.38, "O138": -1.38, "O144": -1.29, "sum over the ligands": -2.62}, "gap_eV": {"r²SCAN+rVV10": 4.14, "HSE06-D3(BJ)": 5.55}, "band_edges_from_the_vacuum_eV": {"r²SCAN+rVV10": {"highest_filled": -7.66, "lowest_empty": -3.52}, "HSE06-D3(BJ)": {"highest_filled": -8.6, "lowest_empty": -3.05}}, "dipole_e_Å": 0.68, "positions_Å": "Al92 -1.66 2.00 11.04; Al95 2.56 0.44 11.04; Al96 -0.90 -2.44 11.04; Al99 3.60 3.11 11.48; Al103 -4.49 1.56 11.48; Al104 0.00 0.00 13.13; Al105 0.90 -4.67 11.48; F112 1.47 -0.42 12.22; F117 -0.37 1.48 12.22; F119 -1.10 -1.06 12.22; O124 1.15 1.13 14.16; C125 2.03 1.90 13.76; C126 2.60 2.85 14.85; F127 2.56 2.25 16.03; F128 3.85 3.21 14.58; F129 1.83 3.95 14.90; O130 2.48 1.98 12.57; O131 0.40 -1.55 14.16; C132 0.63 -2.70 13.76; C133 1.18 -3.67 14.85; F134 0.68 -3.34 16.03; F135 0.85 -4.93 14.58; F136 2.51 -3.56 14.89; O137 0.48 -3.13 12.57; O138 -2.95 1.15 12.57; C139 -2.66 0.80 13.76; C140 -3.77 0.82 14.85; F141 -4.34 -0.39 14.89; F142 -3.23 1.09 16.03; F143 -4.70 1.73 14.58; O144 -1.55 0.43 14.16"}, {"state": "CF₃COOH", "formula": "C₂HO₂F₃", "bonded_neighbours_Å": {"H1": "O2 0.97"}, "bader_charges_e": {"H1": 0.61, "O8": -1.18}}, {"state": "HF", "formula": "HF", "bonded_neighbours_Å": {"H1": "F2 0.92"}, "bader_charges_e": {"H1": 0.72, "F2": -0.72}}, {"state": "the surface without its Al atom and 3 F", "formula": "Al₄₁O₄₂F₃₉", "bonded_neighbours_Å": {"O74": "Al96 1.75, Al70 1.79, Al62 1.88", "O79": "Al92 1.75, Al69 1.79, Al62 1.88", "O73": "Al95 1.75, Al67 1.79, Al62 1.88", "Al96": "O74 1.75, O78 1.82, O83 1.86, F112 1.85, F118 1.86", "Al92": "O79 1.75, O76 1.82, O82 1.86, F106 1.85, F116 1.86", "Al95": "O73 1.75, O81 1.82, O88 1.86, F115 1.85, F111 1.86", "F116": "Al103 1.78, Al92 1.86", "F111": "Al99 1.78, Al95 1.86"}, "gap_eV": {"r²SCAN+rVV10": 6.72, "HSE06-D3(BJ)": 7.78}, "dipole_e_Å": 0.28, "positions_Å": "O73 7.45 11.89 10.23; O74 6.58 9.39 10.23; O79 4.84 11.39 10.23; Al92 4.46 12.93 10.98; Al95 8.96 11.46 10.98; Al96 5.44 8.29 10.98; F111 8.82 12.80 12.26; F116 3.37 12.13 12.26"}, {"state": "Al(CF₃COO)₃", "formula": "AlC₆O₆F₉", "bonded_neighbours_Å": {"Al1": "O22 1.92, O8 1.92, O15 1.92, O9 1.93, O2 1.93, O16 1.93, C10 2.23, C3 2.23, C17 2.23"}, "bader_charges_e": {"Al1": 2.58, "O2": -1.29, "O8": -1.29, "O9": -1.29, "O15": -1.29, "O16": -1.29, "O22": -1.3}, "homo_lumo_gap_eV": {"r²SCAN+rVV10": 6.26, "HSE06-D3(BJ)": 7.69}, "positions_Å": "Al1 10.25 10.44 8.93; O2 10.76 9.58 7.29; C3 11.13 8.61 8.01; C4 11.71 7.33 7.39; F5 10.82 6.34 7.52; F6 11.98 7.50 6.10; F7 12.83 6.98 8.02; O8 11.00 8.70 9.26; O9 8.40 9.91 8.96; C10 8.40 10.28 10.17; C11 7.15 10.16 11.04; F12 7.32 9.14 11.90; F13 6.07 9.92 10.30; F14 6.96 11.28 11.74; O15 9.47 10.75 10.66; O16 10.02 12.22 8.24; C17 11.21 12.42 8.60; C18 11.90 13.78 8.37; F19 12.35 14.25 9.54; F20 11.07 14.66 7.84; F21 12.94 13.61 7.55; O22 11.85 11.48 9.15"}, {"state": "AlF₃", "formula": "AlF₃", "bonded_neighbours_Å": {"Al1": "F4 1.63, F3 1.63, F2 1.63"}, "bader_charges_e": {"Al1": 2.6, "F4": -0.87}}]}, "run_times": ["r²SCAN+rVV10 relaxation in our DFT code, with the learned potential PET-MAD choosing the steps, 10 runs (122 to 144 atoms): 31 to 118 s each on 16 vCPUs (AMD EPYC, Intel Xeon).", "r²SCAN+rVV10 single point in our DFT code, with a search for lower electronic states, 10 runs (122 to 144 atoms): 44 to 330 s each on 16 vCPUs (AMD EPYC, AMD EPYC 9755, Intel Xeon).", "search for low forms with the learned potential PET-MAD and D3(BJ), 9 runs (122 to 144 atoms): 1,474 to 4,270 s each on 16 vCPUs (AMD EPYC, Intel Xeon).", "search for low forms with the learned potential PET-MAD and D3(BJ) (126 atoms): 1,660 s on 32 vCPUs (Intel Xeon).", "rev-vdW-DF2 single point in our DFT code, with a search for lower electronic states, 5 runs (122 to 144 atoms): 33 to 149 s each on 16 vCPUs (AMD EPYC, Intel Xeon).", "RPBE single point in our DFT code, with a search for lower electronic states, 5 runs (122 to 144 atoms): 27 to 133 s each on 16 vCPUs (AMD EPYC, Intel Xeon).", "HSE06-D3(BJ) single point in our DFT code, with a search for lower electronic states, 3 runs (122 to 126 atoms): 11 to 13 s each on one H200.", "ωB97M-V single point in our DFT code, with a search for lower electronic states, 3 runs (122 to 126 atoms): 25 to 26 s each on one H200.", "HSE06-D3(BJ) single point in our DFT code, with a search for lower electronic states (138 atoms): 347 s on 16 vCPUs (Intel Xeon 6975P-C).", "ωB97M-V single point in our DFT code, with a search for lower electronic states (138 atoms): 1,114 s on 16 vCPUs (Intel Xeon).", "HSE06-D3(BJ) single point in our DFT code, with a search for lower electronic states (144 atoms): 14 s on one H100.", "ωB97M-V single point in our DFT code, with a search for lower electronic states (144 atoms): 28 s on one H100.", "search for a molecule's low forms with the learned potential OrbMol-v2, 4 runs (2 to 22 atoms): 16 to 87 s each on 8 vCPUs (AMD EPYC).", "r²SCAN+rVV10 relaxation of a molecule in our DFT code, with the learned potential OrbMol-v2 choosing the steps, 4 runs (2 to 22 atoms): 12 to 95 s each on 16 vCPUs (AMD EPYC, Intel Xeon).", "r²SCAN+rVV10 single point of a molecule in our DFT code, with a search for lower electronic states, 3 runs (2 to 8 atoms): 29 to 38 s each on 8 vCPUs (AMD EPYC).", "rev-vdW-DF2 single point of a molecule in our DFT code, with a search for lower electronic states, 3 runs (2 to 8 atoms): 18 to 27 s each on 8 vCPUs (AMD EPYC).", "RPBE single point of a molecule in our DFT code, with a search for lower electronic states, 3 runs (2 to 8 atoms): 9 to 14 s each on 8 vCPUs (AMD EPYC).", "HSE06-D3(BJ) single point of a molecule in our DFT code, with a search for lower electronic states (8 atoms): 15 s on one H200.", "ωB97M-V single point of a molecule in our DFT code, with a search for lower electronic states (8 atoms): 19 s on one H200.", "HSE06-D3(BJ) single point of a molecule in our DFT code, with a search for lower electronic states, 2 runs (2 to 4 atoms): 19 to 20 s each on 8 vCPUs (AMD EPYC).", "ωB97M-V single point of a molecule in our DFT code, with a search for lower electronic states, 2 runs (2 to 4 atoms): 63 to 66 s each on 8 vCPUs (AMD EPYC).", "r²SCAN+rVV10 single point of a molecule in our DFT code, with a search for lower electronic states (22 atoms): 94 s on 16 vCPUs (Intel Xeon).", "rev-vdW-DF2 single point of a molecule in our DFT code, with a search for lower electronic states (22 atoms): 60 s on 16 vCPUs (Intel Xeon).", "RPBE single point of a molecule in our DFT code, with a search for lower electronic states (22 atoms): 61 s on 16 vCPUs (Intel Xeon).", "HSE06-D3(BJ) single point of a molecule in our DFT code, with a search for lower electronic states (22 atoms): 103 s on 16 vCPUs (AMD EPYC).", "ωB97M-V single point of a molecule in our DFT code, with a search for lower electronic states (22 atoms): 303 s on 16 vCPUs (Intel Xeon)."]}